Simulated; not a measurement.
{"material": "amorphous Sr₂Y₂O₅ on GaN", "family": "amorphous insulators on GaN and silicon carbide", "design": {"channel": "GaN", "host": "Y", "guest": "Sr", "share": 0.5, "nitrogen": 0}, "what": "band alignment of amorphous Sr₂Y₂O₅ on GaN(0001)", "method": "The line-up is the mean of 10 stacks in r²SCAN, and the insulator's edges are the median of 6 vibrating cells in dielectric-dependent PBE0. All were quenched with the learned potential PET-MAD. The channel's edges are HSE06's, with spin–orbit coupling. The code is our DFT code, but for the channel's lattice and spin–orbit shift and the permittivity, which are VASP's. The interfaces are abrupt, with no interlayer. A stack has a gap if r²SCAN gives it over 0.3 eV at its one k-point. The others are averaged in, and the barriers are unsound if they are the majority. The optical permittivity is from r²SCAN in VASP.", "check_against_measurements": {"summary": "Barriers for holes were compared with 18 photoemission values from three groups, mostly of simple oxides on GaN. A change of insulator within one group's values was 0.63 eV off, against 1.03 eV for predicting no change, but among the metal oxides alone it was hardly better than predicting no change. Barriers for electrons failed the same check (1.6 eV off, no better than no change), and oxynitrides, the interface's own dipole and the other properties are unchecked.", "properties": {"barrier for holes": {"bar": "missed, with an error in a change of 0.63 eV, where 0.5 was allowed and predicting no change gives 1.03", "least_change_taken_as_resolved": "0.65 eV"}}, "failed": {"barrier for electrons": "an error in a change of 1.63 eV, against a bar of 0.50 and 1.60 for predicting no change"}}, "known_limit": "Against 12 measured cases on GaN and SiC, ten of this method's conduction edges were within about 0.8 eV, as often high as low. MgO's was about 3 eV too low, and that of an oxide of Al and Ti 1.5 eV too high. So a change in the barrier for electrons between insulators was no better than predicting none.", "caveats": ["By our own rule, a cell is partly crystallised if its cations' strongest Bragg peak is over half a perfect crystal's. Glassy ones have 0.15 to 0.4 of it, and some lie between.", "The hybrid's gaps of these glasses can miss those of real films by about 2 eV either way. Silica's is 9.9 eV against a measured 8.9 (Afanas'ev and Stesmans, 2000), and MgO's barriers on GaN are 2.3 eV for holes and 0.1 for electrons, against a measured 1.2 and 2.8 (Supardan and colleagues, 2019)."], "percent_of_stacks_with_a_gap": 100.0, "channel_gap_ev": 3.154, "values": {"electron_barrier_ev": 1.456, "hole_barrier_ev": 0.497, "insulator_gap_ev": 5.107, "density_g_cm3": 4.574, "optical_permittivity": 3.481}, "standard_errors_of_sampling": {"electron_barrier_ev": 0.138, "hole_barrier_ev": 0.092, "insulator_gap_ev": 0.113, "density_g_cm3": 0.024, "optical_permittivity": 0.014}, "partly_crystallised_but_counted_with_the_rest": {"stacks": "0 of 10", "cells_of_the_glass": "1 of 6"}, "definitions": "The barrier for holes is the channel's valence edge less the insulator's, and that for electrons is the insulator's conduction edge less the channel's. By our own rule, the glass's valence edge passes over one filled level for every 20 anions, which in oxides usually puts it 0.2 to 0.7 eV under the highest, and with nitrogen can put it further. Its conduction edge passes over up to as many empty levels that are spread over fewer than ten atoms.", "run_times": ["r²SCAN and HSE06 on the channel's crystal in our DFT code (4 atoms): 11 s on 16 vCPUs (Intel Xeon).", "melt, quench and vibrations of the glass with PET-MAD, 6 runs (99 atoms): 1,031 to 2,502 s each on 4 vCPUs (AMD EPYC).", "r²SCAN relaxation of the glass in our DFT code, 6 runs (99 atoms): 324 to 626 s each on 16 vCPUs (AMD EPYC, Intel Xeon).", "levels of the glass in our DFT code, once with HSE06 and twice with dielectric-dependent PBE0, 6 runs (99 atoms): 222 to 485 s each on 16 vCPUs (AMD EPYC, Intel Xeon).", "melt and quench of the insulator on the channel with PET-MAD, 10 runs (285 atoms): 1,212 to 2,802 s each on 16 vCPUs (AMD EPYC).", "r²SCAN relaxation of the stack in our DFT code, 10 runs (375 atoms): 460 to 1,153 s each on 16 vCPUs (AMD EPYC, Intel Xeon)."]}